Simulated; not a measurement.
{"formula": "TiO(SO4)", "space_group": "Pnma", "property": "large polarons", "method": {"name": "r²SCAN, by Fröhlich's model and Feynman's solution of it, from the band masses, the Born charges and the vibrations at Γ", "program": "dft", "known_error": "In our tests on six simple semiconductors and halides, the electrons' coupling lay within 20% of the value that follows from measurements in five (listed by Devreese, arXiv:cond-mat/0004497) and was half of it in CuCl (whose measured phonon we took from memory), and holes, edges of d or f bands and compounds of Pb, Bi or Po weren't tested."}, "notes": ["Masses are in electron masses, at the polar phonons' energy from each band edge, and α is the Fröhlich coupling. The model leaves out short-range forces, which can trap a carrier whatever its α.", "Here k is in the reciprocal vectors of the cell that is given.", "The remaining notes are on the crystal's structure and ground state.", "A real form can lie above another if it is made at high pressure or temperature. DFT can also misrank two forms, as r²SCAN puts rutile above anatase, and hcp Co above bcc.", "The gap in r²SCAN is typically 20 to 30% too narrow, by our tests."], "caution": "Some of these results are doubtful; see the notes after them.", "values": {"electron_frohlich_coupling": null, "electron_polaron_binding_meV": null, "electron_polaron_mass_m_e": null, "hole_frohlich_coupling": null, "hole_polaron_binding_meV": null, "hole_polaron_mass_m_e": null, "mean_longitudinal_polar_phonon_meV": null}, "structure": {"cell": {"a": 11.115, "b": 5.254, "c": 6.585}, "sites": [["Ti", "4c", 0.0563, 0.25, 0.1564], ["S", "4c", 0.3449, 0.25, 0.9768], ["O", "4a", 0, 0, 0], ["O", "4c", 0.2146, 0.25, 0.0205], ["O", "4c", 0.4081, 0.25, 0.1741], ["O", "8d", 0.1257, 0.5189, 0.3641]], "relaxed_in": "r²SCAN", "starting_structure": "a measured one from the Crystallography Open Database"}, "ground_state": {"method": "r²SCAN", "program": "dft", "energy_above_hull_meV_per_atom": 6, "magnetic_order": "none"}, "notes_on_the_results": {"notes": ["A vibration at Γ is imaginary, at 87i cm⁻¹, so the crystal would distort. That vibration's kinetic energy is 94% O.", "ε∞ is 3.70. What follows is for the undistorted crystal, and leaves out any vibration that stays imaginary with the long wave's own field. By the others, 1/ε∞ − 1/ε₀, as a mean over directions, is 0.230. The longitudinal polar modes that screen most lie between 37 and 158 meV. One mean stands for them only roughly. Of all this, only ε∞ counts as a value.", "Electrons, at Γ: the conductivity mass is 1.1, and α uses ⟨√m⟩² = 1.9. Summed over the polar modes, α is 4.22, and with a mean phonon of 83 meV the length √(ħ/2mω) is 4.8 Å. The polaron is bound by 373 meV, and its mass is 7.9. With the band's anisotropy, the coupling is taken to add to the polaron's mass as α = 6.14 would in a round band. By direction and band, the masses run from about 0.47 to 14 or more, so one mass stands for them only roughly. The polaron's mass is unsure, since at so strong a coupling it rises steeply with any error in α, and the carrier may trap itself. None of these numbers for the electrons counts as a value, since the crystal would distort.", "Holes, at Γ: the conductivity mass is 1.6, and α uses ⟨√m⟩² = 2.8. Summed over the polar modes, α is 5.04, and with a mean phonon of 83 meV the length √(ħ/2mω) is 4.1 Å. The polaron is bound by 452 meV, and its mass is 34. With the band's anisotropy, the coupling is taken to add to the polaron's mass as α = 7.44 would in a round band. By direction and band, the masses run from about 0.76 to 14 or more, so one mass stands for them only roughly. The polaron's mass is unsure, since at so strong a coupling it rises steeply with any error in α, and the carrier may trap itself. None of these numbers for the holes counts as a value, since the crystal would distort, and since in r²SCAN another valley at the zone-boundary point k = (0.5, 0, 0.5), or a flat stretch of the band, lies within 0.05 eV of their edge, and the model leaves that out.", "The remaining notes are on the crystal's structure and ground state.", "Its volume ends 6% larger than in the measured structure from which it began, which is beyond the usual error.", "The crystal lies 6 meV per atom above another structure of this formula, one from the Materials Project in space group C2/c."]}, "run_times": {"this_property": ["r²SCAN DFPT Γ-point phonons, permittivity and Born charges with their ground state (28 atoms, 48 k-points, further k-points of its own for the field's response): 1.9 min on 16 vCPUs (AMD EPYC).", "r²SCAN single point with band energies (28 atoms, 24 k-points, bands at 56 k-points): 12 s on 16 vCPUs (AMD EPYC).", "r²SCAN single point with band energies, 2 runs (28 atoms, 24 k-points, bands at 11 k-points): 17 to 26 s each on 4 vCPUs (AMD EPYC).", "Together these used 36 vCPU-minutes."]}}